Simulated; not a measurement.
{"formula": "Ag8Sb5As3S16", "space_group": "P1", "property": "electric field gradients and quadrupole couplings", "method": {"name": "r²SCAN", "program": "dft", "known_error": "In our tests on 74 crystals, 83 quadrupole couplings of various elements lay typically 10% from the measured ones, and within 25% four times in five, though small ones can be far off."}, "notes": ["The gradients are for atoms at rest. Vzz is the tensor's principal value of largest size. A coupling is the size of eQVzz/h, for the isotope's tabulated quadrupole moment Q (Stone, IAEA, INDC(NDS)-0833, 2021). A site's number counts its element's sites in the structure's order.", "Spin–orbit coupling is left out, which can move the gradients at and beside Sb. In our tests it moved some heavy elements' by next to nothing, and Bi's in Bi₂Se₃ by over half.", "The remaining notes are on the crystal's structure and ground state.", "r²SCAN puts Cu's and Ag's filled d levels too high, so such a compound's gap is typically 0.6 to 1.1 eV too narrow, and can close."], "caution": "Some of these results are doubtful; see the notes after them.", "values": {"sites": {"Ag1": {"Vzz_1e21_V_per_m2": 8.08, "asymmetry": 0.78}, "Ag2": {"Vzz_1e21_V_per_m2": 7.2, "asymmetry": 0.79}, "Ag3": {"Vzz_1e21_V_per_m2": 4.72, "asymmetry": 0.89}, "Ag4": {"Vzz_1e21_V_per_m2": -4.43, "asymmetry": 0.87}, "Ag5": {"Vzz_1e21_V_per_m2": 8.29, "asymmetry": 0.82}, "Ag6": {"Vzz_1e21_V_per_m2": 9.27, "asymmetry": 0.75}, "Ag7": {"Vzz_1e21_V_per_m2": -4.44, "asymmetry": 0.83}, "Ag8": {"Vzz_1e21_V_per_m2": -4.82, "asymmetry": 0.73}, "Sb1": {"Vzz_1e21_V_per_m2": -18.7, "asymmetry": 0.29, "isotope": "121Sb", "quadrupole_coupling_size_MHz": 246, "highest_NQR_line_MHz": 72.7}, "Sb2": {"Vzz_1e21_V_per_m2": -19.6, "asymmetry": 0.43, "isotope": "121Sb", "quadrupole_coupling_size_MHz": 258, "highest_NQR_line_MHz": 74.8}, "Sb3": {"Vzz_1e21_V_per_m2": -24.9, "asymmetry": 0.32, "isotope": "121Sb", "quadrupole_coupling_size_MHz": 327, "highest_NQR_line_MHz": 96.3}, "Sb4": {"Vzz_1e21_V_per_m2": -18.7, "asymmetry": 0.4, "isotope": "121Sb", "quadrupole_coupling_size_MHz": 245, "highest_NQR_line_MHz": 71.5}, "Sb5": {"Vzz_1e21_V_per_m2": -19.0, "asymmetry": 0.37, "isotope": "121Sb", "quadrupole_coupling_size_MHz": 249, "highest_NQR_line_MHz": 72.9}, "As1": {"Vzz_1e21_V_per_m2": -18.1, "asymmetry": 0.34, "Vzz_axis": "at 55° to its shortest bond (to S)", "isotope": "75As", "quadrupole_coupling_size_MHz": 136, "highest_NQR_line_MHz": 69.3}, "As2": {"Vzz_1e21_V_per_m2": -18.1, "asymmetry": 0.32, "Vzz_axis": "at 57° to its shortest bond (to S)", "isotope": "75As", "quadrupole_coupling_size_MHz": 136, "highest_NQR_line_MHz": 69.2}, "As3": {"Vzz_1e21_V_per_m2": -18.2, "asymmetry": 0.33, "Vzz_axis": "at 57° to its shortest bond (to S)", "isotope": "75As", "quadrupole_coupling_size_MHz": 137, "highest_NQR_line_MHz": 69.6}, "S1": {"Vzz_1e21_V_per_m2": -11.6, "asymmetry": 0.6, "isotope": "33S", "quadrupole_coupling_size_MHz": 19.4, "highest_NQR_line_MHz": 10.3}, "S2": {"Vzz_1e21_V_per_m2": 14.2, "asymmetry": 0.33, "isotope": "33S", "quadrupole_coupling_size_MHz": 23.8, "highest_NQR_line_MHz": 12.1}, "S3": {"Vzz_1e21_V_per_m2": 9.19, "asymmetry": 0.79, "isotope": "33S", "quadrupole_coupling_size_MHz": 15.4, "highest_NQR_line_MHz": 8.48}, "S4": {"Vzz_1e21_V_per_m2": 9.44, "asymmetry": 0.78, "isotope": "33S", "quadrupole_coupling_size_MHz": 15.8, "highest_NQR_line_MHz": 8.68}, "S5": {"Vzz_1e21_V_per_m2": 13.0, "asymmetry": 0.36, "isotope": "33S", "quadrupole_coupling_size_MHz": 21.8, "highest_NQR_line_MHz": 11.1}, "S6": {"Vzz_1e21_V_per_m2": 9.69, "asymmetry": 0.78, "isotope": "33S", "quadrupole_coupling_size_MHz": 16.3, "highest_NQR_line_MHz": 8.92}, "S7": {"Vzz_1e21_V_per_m2": 14.1, "asymmetry": 0.38, "isotope": "33S", "quadrupole_coupling_size_MHz": 23.6, "highest_NQR_line_MHz": 12.1}, "S8": {"Vzz_1e21_V_per_m2": -11.7, "asymmetry": 0.59, "isotope": "33S", "quadrupole_coupling_size_MHz": 19.6, "highest_NQR_line_MHz": 10.4}, "S9": {"Vzz_1e21_V_per_m2": -9.17, "asymmetry": 0.39, "isotope": "33S", "quadrupole_coupling_size_MHz": 15.4, "highest_NQR_line_MHz": 7.89}, "S10": {"Vzz_1e21_V_per_m2": 10.5, "asymmetry": 0.48, "isotope": "33S", "quadrupole_coupling_size_MHz": 17.6, "highest_NQR_line_MHz": 9.13}, "S11": {"Vzz_1e21_V_per_m2": 9.59, "asymmetry": 0.97, "isotope": "33S", "quadrupole_coupling_size_MHz": 16.1, "highest_NQR_line_MHz": 9.23}, "S12": {"Vzz_1e21_V_per_m2": 12.5, "asymmetry": 0.59, "isotope": "33S", "quadrupole_coupling_size_MHz": 21.1, "highest_NQR_line_MHz": 11.1}, "S13": {"Vzz_1e21_V_per_m2": 12.8, "asymmetry": 0.51, "isotope": "33S", "quadrupole_coupling_size_MHz": 21.5, "highest_NQR_line_MHz": 11.2}, "S14": {"Vzz_1e21_V_per_m2": 9.9, "asymmetry": 0.66, "isotope": "33S", "quadrupole_coupling_size_MHz": 16.6, "highest_NQR_line_MHz": 8.88}, "S15": {"Vzz_1e21_V_per_m2": 14.0, "asymmetry": 0.35, "isotope": "33S", "quadrupole_coupling_size_MHz": 23.6, "highest_NQR_line_MHz": 12.0}, "S16": {"Vzz_1e21_V_per_m2": -11.7, "asymmetry": 0.61, "isotope": "33S", "quadrupole_coupling_size_MHz": 19.6, "highest_NQR_line_MHz": 10.4}}}, "structure": {"cell": {"a": 5.925, "b": 8.681, "c": 13.781, "alpha": 96.22, "beta": 90.15, "gamma": 89.97}, "sites": [["Ag", "1a", 0, 0, 0], ["Ag", "1a", -0.0027, 0.5038, 0.4989], ["Ag", "1a", 0.0172, 0.0853, 0.6337], ["Ag", "1a", 0.4781, 0.0478, 0.7826], ["Ag", "1a", 0.4936, 0.1515, 0.4161], ["Ag", "1a", 0.4974, 0.6488, 0.9172], ["Ag", "1a", 0.5156, 0.5546, 0.2809], ["Ag", "1a", 0.9772, 0.5914, 0.1328], ["Sb", "1a", 0.0293, 0.8597, 0.349], ["Sb", "1a", 0.4705, 0.2886, 0.067], ["Sb", "1a", 0.52, 0.4036, 0.6672], ["Sb", "1a", 0.533, 0.789, 0.5579], ["Sb", "1a", 0.9651, 0.353, 0.8495], ["As", "1a", 0.009, 0.2482, 0.2551], ["As", "1a", 0.4857, 0.8982, 0.1586], ["As", "1a", 0.9848, 0.7446, 0.7561], ["S", "1a", 0.0523, 0.1457, 0.4016], ["S", "1a", 0.0843, 0.4948, 0.3134], ["S", "1a", 0.1078, 0.3803, 0.6563], ["S", "1a", 0.118, 0.8229, 0.5335], ["S", "1a", 0.3683, 0.7568, 0.7598], ["S", "1a", 0.3762, 0.3156, 0.8785], ["S", "1a", 0.4082, 0.6517, 0.0997], ["S", "1a", 0.4409, 0.003, 0.0134], ["S", "1a", 0.5532, 0.5035, 0.505], ["S", "1a", 0.5856, 0.1355, 0.5982], ["S", "1a", 0.6163, 0.824, 0.3759], ["S", "1a", 0.6241, 0.2621, 0.259], ["S", "1a", 0.8693, 0.883, 0.1542], ["S", "1a", 0.8796, 0.3242, 0.0372], ["S", "1a", 0.9096, 0.9909, 0.8161], ["S", "1a", 0.9386, 0.6391, 0.9012]], "relaxed_in": "r²SCAN", "starting_structure": "a calculated one from the Materials Project"}, "ground_state": {"method": "r²SCAN", "program": "dft", "energy_above_hull_meV_per_atom": 11, "magnetic_order": "none"}, "notes_on_the_results": {"notes": ["By Löwdin's projections, As1's p orbital along the axis of Vzz holds 1.12 electrons, and the two across it 0.83 each on average; As2's p orbital along the axis of Vzz holds 1.13 electrons, and the two across it 0.83 each on average; As3's p orbital along the axis of Vzz holds 1.13 electrons, and the two across it 0.83 each on average. These counts move charge from anions to cations, so they compare only between sites with like neighbours, and to about 0.03 electron. In our tests such counts followed large changes of a gradient, but not always those of about 10%.", "Where the asymmetry is near 1, Vzz's sign and axis say little."]}, "run_times": {"this_property": ["r²SCAN single point with electric field gradients (32 atoms, 64 k-points): 55 s on 16 vCPUs (AMD EPYC).", "r²SCAN single point (32 atoms, 64 k-points): 75 s on 16 vCPUs (AMD EPYC).", "Together these used 35 vCPU-minutes."]}}